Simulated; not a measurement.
{"formula": "Sr4InGe3", "space_group": "Pmm2", "property": "Bader charges", "method": {"name": "r²SCAN, with Bader's analysis of the density", "program": "our DFT code", "known_error": "In our tests on over 100 crystals, our DFT code's and VASP's mean charges of an element differed by 0.01 e in the median, and by about 0.3 e at most, in perchlorates, where our DFT code's match a calculation with all the electrons."}, "notes": ["Sites are numbered by element in the order of the structure's list, and are given only where an element's atoms differ by 0.05 e or more.", "A Bader charge is not an oxidation state: in a salt it's usually smaller, and in an alloy it also counts how the atoms share the space.", "Our own script averages the atoms' charges, and gives any maximum of the density on a bond between two like atoms of a non-metal or metalloid to those atoms.", "Electrons between the atoms, as in an electride, count as an atom's unless the density has a maximum there."], "values": {"mean_charges_e": {"Sr": 1.32, "In": -1.1, "Ge": -1.4}, "charges_of_unlike_sites_e": {"Ge1": -1.31, "Ge2": -1.6, "Ge3": -1.29}, "mean_basin_volumes_Å3": {"Sr": 22.1, "In": 41.5, "Ge": 38.5}}, "structure": {"cell": {"a": 4.343, "b": 4.842, "c": 11.672}, "sites": [["Sr", "1a", 0, 0, 0], ["Sr", "1b", 0, 0.5, 0.4846], ["Sr", "1c", 0.5, 0, 0.2644], ["Sr", "1d", 0.5, 0.5, 0.7697], ["In", "1a", 0, 0, 0.6961], ["Ge", "1b", 0, 0.5, 0.1977], ["Ge", "1c", 0.5, 0, 0.549], ["Ge", "1d", 0.5, 0.5, 0.0626]], "relaxed_in": "r²SCAN", "starting_structure": "a calculated one, made by putting other elements into a structure from the Materials Project or the Crystallography Open Database and relaxing it with the learned potential PET-OMat"}, "ground_state": {"method": "r²SCAN", "program": "our DFT code", "energy_above_hull_meV_per_atom": 3, "magnetic_order": "none"}, "run_times": {"this_property": ["Our DFT code, r²SCAN single point with Bader charges (8 atoms, 336 k-points): 37 s on 4 vCPUs (AMD EPYC)."]}}